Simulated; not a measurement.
{"formula": "YPO4", "space_group": "Cmcm", "property": "refractive index and optical absorption", "method": {"name": "r²SCAN by independent particles, moved to HSE06's gap, without excitons, local fields, phonons or spin–orbit coupling", "program": "dft", "known_error": "In our tests on 54 crystals with direct gaps over 1.2 eV, it missed the refractive index measured below the gap by 3% on average, while Abbe numbers were about a quarter too high, and absorption near the edge was often only half the measured."}, "notes": ["The onsets share the error of HSE06's gap. In our tests on 19 crystals other than halides to which it gave over 6 eV, HSE06 missed the measured gap, mostly an edge of absorption, by 0.65 eV on average, and was usually too narrow.", "Coordinates of k are in the reciprocal axes of the conventional cell.", "The remaining notes are on the crystal's structure and ground state.", "The gap in r²SCAN is typically 20 to 30% too narrow, by our tests."], "structure": {"cell": {"a": 6.907, "b": 6.091, "c": 6.901}, "sites": [["Y", "4c", 0, 0.1373, 0.25], ["P", "4c", 0, 0.6433, 0.25], ["O", "8f", 0, 0.2011, 0.5741], ["O", "8g", 0.178, 0.4928, 0.25]], "relaxed_in": "r²SCAN", "starting_structure": "a calculated one from the Open Quantum Materials Database"}, "values": {"refractive_index_at_long_wavelengths": 1.73, "electronic_permittivity": 2.98, "refractive_index_at_589_nm": 1.74, "refractive_index_at_589_nm_by_polarisation": {"along a": 1.71, "along b": 1.78, "along c": 1.73}, "birefringence_at_long_wavelengths": 0.063, "birefringence_at_589_nm": 0.066, "abbe_number": 70, "onset_of_direct_absorption_at_1_per_μm_eV": 7.96, "onset_above_band_gap_eV": 0.26, "onset_of_direct_absorption_at_10_per_μm_eV": 8.0, "direct_absorption_at_589_nm_per_μm": 0, "efficiency_of_an_ideal_solar_cell_0.5_μm_thick_by_direct_absorption_percent": 0.0}, "measured": ["Measured on YPO4 (I41/amd): refractive index 1.72.", "Measured on YPO4 (xenotime, I41/amd): refractive index 1.721 (at 589 nm, in the basal plane).", "Measured on YPO4 (xenotime, I41/amd): refractive index 1.816 (at 589 nm, along c, natural mineral).", "Measured on YPO4 (xenotime, I41/amd): refractive index 1.721 (at 589 nm, in the basal plane, natural mineral).", "Measured on YPO4 (xenotime, I41/amd): refractive index 1.816 (at 589 nm, along c).", "Measured on YPO4 (xenotime): refractive index 1.72 (at 589 nm, mineral).", "Measured on YPO4 (xenotime, I41/amd): size of the birefringence 0.095 (at 589 nm).", "Measured on YPO4 (xenotime, I41/amd): size of the birefringence 0.096."], "ground_state": {"method": "r²SCAN", "program": "dft", "energy_above_hull_meV_per_atom": 25, "magnetic_order": "none"}, "notes_on_the_results": {"notes": ["Every transition is moved up by 1.19 eV, which makes the least direct gap 7.83 eV, as in HSE06. The band gap in HSE06 is 7.70 eV, and without phonons nothing is absorbed between the two.", "The transition across r²SCAN's least direct gap, at the zone-boundary point k = (1, 0, 0), is forbidden or nearly so: its Kane energy 2|p|²/m is under 0.01 eV. The first transition at that point whose mean Kane energy is 1 eV or more lies 1.16 eV higher.", "The polarisations' onsets lie close together: their spread, from where one reaches 1 per μm to where all do, is 0.03 eV.", "Up to 15 eV, the mean ε₂, smoothed by 0.1 eV, has peaks of 4.7 at 9.9 eV, 3.6 at 11.9 eV and 3.0 at 14.1 eV.", "The remaining notes are on the crystal's structure and ground state.", "The crystal lies 25 meV per atom above another structure of this formula, a measured one (COD 1530427) in space group I4_1/amd."]}, "run_times": {"this_property": ["HSE06 single point with band energies (12 atoms, 32 k-points, bands at 3 k-points): 7 s on 16 vCPUs (AMD EPYC).", "r²SCAN single point with independent-particle optics (12 atoms, 108 k-points, 88 bands, k·p interpolation between the k-points): 30 s on 4 vCPUs (AMD EPYC).", "r²SCAN single point with independent-particle optics (12 atoms, 108 k-points, 1 k-point for the optics, 36 empty bands): 10 s on 4 vCPUs (AMD EPYC).", "Together these used 4.5 vCPU-minutes."]}}